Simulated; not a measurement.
{"formula": "NiFeS4", "space_group": "P2_1/c", "property": "magnetic ground state among collinear orders", "method": {"name": "r²SCAN", "program": "dft", "known_error": "On insulators without a U in our tests, it told rightly whether a magnet has a net moment or is an antiferromagnet in 124 of 135, missed measured ordered moments by 0.4 μB on average, and gave an order to 9 of 22 that really have none. Its competing phases and elements may have used one too. Put on one zero, their energies agreed within 0.13 meV per atom in nine of ten, but about one magnetic run in fifty ended in another state."}, "notes": ["The moments are spins alone, and a site's is that within a sphere whose radius is about 0.4 of its atom's shortest bond.", "A label such as S2 counts that element's sites, in the structure's order.", "r²SCAN's large moments can open a gap in a chalcogenide or pnictide of Fe, Co or Ni that is really a metal, as FeSe is, though a real gap may also be over twice as wide."], "caution": "Some of these results are doubtful; see the notes after them.", "structure": {"cell": {"a": 5.556, "b": 5.537, "c": 5.532, "beta": 89.83}, "sites": [["Ni", "2a", 0, 0, 0], ["Fe", "2d", 0.5, 0, 0.5], ["S", "4e", 0.1187, 0.1037, 0.6039], ["S", "4e", 0.4001, 0.6173, 0.6176]], "relaxed_in": "r²SCAN", "starting_structure": "a calculated one from the Materials Project"}, "values": {"magnetic_order": "antiferromagnetic", "kind_of_order_is_decided_in_this_method": true, "net_moment_μB_per_formula_unit": 0.0, "site_moments_μB": {"Ni": [1.23, -1.23], "S2": [0.06, -0.06]}, "list_of_orders": [{"order": "the ground state's order (spins opposed in all of the Ni–Ni pairs at 3.91 Å, none at 5.53 Å and none at 5.56 Å)", "energy_meV_per_magnetic_atom": -59}, {"order": "spins opposed in half of the Ni–Ni pairs at 3.91 Å, half at 5.53 Å and none at 5.56 Å", "energy_meV_per_magnetic_atom": -27}, {"order": "spins opposed in all of the Ni–Ni pairs at 3.91 Å, none at 5.53 Å and all at 5.56 Å", "energy_meV_per_magnetic_atom": -13.5}, {"order": "spins opposed in half of the Ni–Ni pairs at 3.91 Å, all at 5.53 Å and all at 5.56 Å", "energy_meV_per_magnetic_atom": -6.4}, {"order": "parallel spins", "energy_meV_per_magnetic_atom": 0}]}, "ground_state": {"method": "r²SCAN", "program": "dft", "energy_above_hull_meV_per_atom": 14}, "notes_on_the_results": {"notes": ["By their coarse meshes of k-points, the list's energies can be several meV off.", "Spins are opposed in all of the Ni–Ni pairs at 3.91 Å and in none at 5.53 Å. The spins form alternating (001) layers, 2.8 Å apart.", "This is the lowest state found from 16 collinear starts. The list's distances and energies, per Ni, are from rougher runs with fewer k-points, on the structure relaxed from parallel spins. With the two compared states relaxed and with the full k-points, this state lies 60 meV per Ni below parallel spins. The list leaves out further states, from −21 up. In the list, the state at 0 is a metal."]}}